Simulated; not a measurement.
{"formula": "LaSc2Pt2", "space_group": "I4/mmm", "property": "optical response and colour of a metal", "method": {"name": "r²SCAN", "program": "dft", "known_error": "In our tests on 21 metals, its reflectance near 633 nm missed the measured one by 4 percentage points in the median, but by 19 to 28 in copper, TiN and AuAl₂, and in an earlier test by 38 in VN."}, "notes": ["The spectrum is that of independent particles, without local fields or spin–orbit coupling. The free electrons' damping isn't calculated, but taken as 0.1 eV. The transitions between bands are smeared by 0.1 eV, and their lifetimes, which would smooth peaks and dips, are left out.", "A reflectance is a flat surface's at normal incidence, and the colour is that of its mirror reflection in daylight. They and ε are means over polarisations. The film is free-standing and has that mean ε, and the sunlight is AM1.5G. The sphere is far smaller than the wavelength, and a value for a range is a mean over photon energy. The dip is the lowest clear local minimum from 390 to 750 nm, and its place is only rough.", "These are the figures of the magnetic order that is given, and can change much with that order. The plasma energy and colour can be far off if the moments are false. r²SCAN misplaces the f levels of La, so the transitions from or to them are unreliable.", "The lowest plasmon is taken as the first energy at which ε₁ rises through zero with an ε₂ under 2, or under 5 if that zero is sharp. The strongest peak of energy loss can lie far higher. Over 8 eV ε₁ often grazes zero, so the plasmon can be many eV wide, and another zero could have counted. Its energy hasn't been tested against measurement."], "caution": "The crystal's structure or ground state is in some doubt; see the notes after the results.", "values": {"unscreened_plasma_energy_of_free_electrons_eV": 3.53, "least_unscreened_plasma_energy_over_polarisations_eV": 3.21, "polarisation_of_plasmon_and_onset": "across c", "lowest_plasmon_eV": 11.63, "interband_onset_eV": null, "reflectance_percent": {"450 nm": 36, "550 nm": 53, "633 nm": 54, "650 nm": 56}, "permittivity_at_633_nm": {"ε1": -4.2, "ε2": 13}, "dip_in_reflectance": {"wavelength_nm": 390, "reflectance_percent": 32}, "interband_ε2": {"0.5 eV": 49, "0.75 eV": 38, "1 eV": 30, "1.25 eV": 28, "1.5 eV": 31, "2 eV": 13, "3 eV": 6.9, "5 eV": 8.2}, "plasmonic_quality_−ε1/ε2_at_633_nm": 0.32, "colour_CIELAB": {"L*": 77, "a*": -5, "b*": 16, "C*": 17}, "sunlight_absorbed_by_an_opaque_piece_percent": 43, "daylight_through_a_10_nm_film_percent": 34, "width_of_hyperbolic_range_eV": 0.0, "absorption_of_a_small_sphere_in_water_um2_per_um3": {"400 to 700 nm": 24, "700 to 1350 nm": 5.5}, "mean_interband_ε2_from_800_to_2500_nm": 33}, "structure": {"cell": {"a": 4.438, "c": 11.609}, "sites": [["La", "2a", 0, 0, 0], ["Sc", "4d", 0, 0.5, 0.25], ["Pt", "4e", 0, 0, 0.383]], "relaxed_in": "r²SCAN", "starting_structure": "a calculated one from the Alexandria database"}, "ground_state": {"method": "r²SCAN", "program": "dft", "energy_above_hull_meV_per_atom": 41, "magnetic_order": "ferromagnetic", "kind_of_order_is_decided_in_this_method": false}, "notes_on_the_results": {"notes": ["The free electrons' plasma energy is 3.53 eV (3.7 across c and 3.2 along c). The plasmon is given for light polarised across c, where the crystal conducts best. That polarisation's ε₁ first rises through zero at 2.68 eV, but with an ε₂ of 5.1 that is too damped to count as a plasmon. The lowest zero that is sharp, or has little loss, is the plasmon at 11.63 eV.", "Up to 8 eV, the mean ε₂ of the transitions between bands has a local peak of 11 at 4.2 eV. For light polarised across c, the ε₂ of the transitions between bands is already over 1 at 0.3 eV, the lowest energy that is looked at, so no onset is given. A clear window, in which it stays under 1 just above the plasmon, is looked for only where the plasmon lies under 5 eV.", "At 633 nm, depending on the polarisation, it reflects 54% across c and 56% along c, a contrast of 2 points.", "Between 0.5 and 5 eV, a small sphere of it in water absorbs with its most prominent peak at 2.56 eV, where its cross-section for each volume is 35 μm² per μm³ and ε is −1.4 + 5.8i for the polarisation that absorbs most. By 5 eV that cross-section has risen further, to 55. The sphere's plasmon needs ε₁ near −3.5 and a small ε₂.", "From 2.68 eV to 4.14 eV, ε₁ is negative for one polarisation and positive for another, and that is the widest of several such stretches. But to count as hyperbolic it has to be larger in size than ε₂ in both, and no such range is 0.05 eV wide. Within that stretch it comes nearest at 3.48 eV, where ε is 8.2 + 7.1i across c and −4.0 + 8.8i along c.", "The remaining notes are on the crystal's structure and ground state.", "The magnetic order is undecided, since the lowest states are too close to rank with confidence. DFT often gives a metal weak moments that the real one lacks, so this one's may not be real.", "Spin–orbit coupling takes the ground state's largest spin moment from 0.17 to 0.05 μB."]}, "run_times": {"this_property": ["r²SCAN single point with independent-particle optics (5 atoms, 864 k-points, 101 bands, k·p interpolation between the k-points, spin-polarised): 1.9 min on 4 vCPUs (AMD EPYC)."]}}